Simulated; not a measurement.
{"material": "amorphous Ge₃₀Sb₂₁Se₄₉", "family": "selector and phase-change alloys", "design": {"base": "Se", "second": "Sb", "second_percent": 21, "third": "Ge", "third_percent": 30, "fourth": null, "fourth_percent": 0}, "nominal_atomic_percent": {"Ge": 30.0, "Sb": 21.0, "Se": 49.0}, "method": "A learned potential (a NEP) cooled 6 melts of about 100 atoms (starting temperature 1200 K) at 0.7 K/ps, under 0.3 GPa, and another, PET-MAD, annealed them. r²SCAN+rVV10 then relaxed each glass's atoms and volume at 0 K. The melts were cooled under a load, which was chosen to bring six trial glasses near their measured densities. So fast a quench leaves more disorder than a real glass has, and the composition may really crystallise or unmix. The cells were relaxed in r²SCAN+rVV10 at one k-point, without spin, first by VASP and then more tightly by our DFT code, which moved a cell's atoms by up to 1.02 Å. The density, the neighbours, the spectrum and HSE06's levels are our DFT code's, of the cells as it left them. The moduli, the formation energy and any dielectric constant are VASP's, of the cells as VASP had left them. A cell counts as relaxed if no force is over 0.15 eV/Å. A learned potential proposes how the ions follow a strain or a field, and directions in which it slides are pinned. That can leave one cell's modulus a fifth too high. The moduli are Voigt's averages, an upper bound. Neighbours are counted within 0.4 Å of the sum of their covalent radii but not across four-membered rings, and their means are over the atoms. The mean bond length averages each kind of bond's median. The formation energy is from the elements' crystals and molecules, whose runs had their own cutoff and k-meshes, with no correction. The electrons' responses are plain r²SCAN's. The spectrum is our DFT code's, of independent electrons on a 2×2×2 mesh, with the empty bands raised by HSE06's shift. Tauc's line is fitted where α is 100,000 to 400,000 per cm. The index is at 1550 nm, from that spectrum alone. The index leaves out the defects' absorption, below the Tauc gap or under 0.25 eV in r²SCAN. From that cut up to the foot of the range of Tauc's fit, or to 0.2 eV above the cut if that is higher, ε₂ is capped by a curve of Tauc's form, (1 − cut/E)², which is scaled to meet the spectrum there, so that ε₂ falls to zero with no step. That shape is a choice. The index's standard error holds the cut and the cap still. A nearly gapless cell's index can be a fifth from the others'. In plain r²SCAN the mean gap of the cells is 0.71 eV at Γ, but 0.53 eV on the spectrum's mesh, so a gap at Γ can overstate a cell's band gap.", "check_against_measurements": {"summary": "Against measurements on chalcogenide films and glasses, this method's mean error, and its root-mean-square error in a change, were: density 3% low and 4% (32 cases, and 1 with no value); Young's modulus 14% low and 20% (32 cases); index 7% high and 11% (18 cases); dielectric constant κ 4% high and 24% (8 cases, and 2 with no value); Tauc gap 22% low and 29% (27 cases). Over amorphous materials of all sorts, they were 1% high and 2% for 50 bond lengths, and 1% high and 13% for 53 coordination numbers. Between like materials the Tauc gap did no better than predicting no change. There were too few cases to judge dielectric constant κ. No formation energy or thermal conductivity was compared. The check didn't have the cap on the spectrum, or our DFT code's relaxation, spectra and levels, so the errors with those are untested.", "properties": {"density": {"bar": "met", "least_change_taken_as_resolved": "10%"}, "Young's modulus": {"bar": "missed, with an error in a change of 20%, against a bar of 13% and 44% for predicting no change", "least_change_taken_as_resolved": "22%"}, "refractive index": {"bar": "missed, with an error in a change of 11%, against a bar of 3.5% and 22% for predicting no change", "least_change_taken_as_resolved": "13%"}, "mean bond length": {"bar": "missed, with an error in a change of 2.7% among films, against a bar of 2% and 22% for predicting no change", "least_change_taken_as_resolved": "4%"}, "mean coordination number": {"bar": "missed, with an error in a change of 13% (15% among films), against a bar of 10% and 69% for predicting no change", "least_change_taken_as_resolved": "17%"}}, "failed": {"Tauc gap, between like materials": "an error in a change of 29%, against a bar of 9% and 24% for predicting no change"}}, "density_g_per_cm3": {"mean": 5.012, "standard_error": 0.034, "cells": 6}, "youngs_modulus_gpa": null, "refractive_index": {"mean": 3.537, "standard_error": 0.063, "cells": 6}, "tauc_gap_ev": {"mean": 0.872, "standard_error": 0.058, "cells": 6}, "mean_coordination": {"mean": 2.843, "standard_error": 0.014, "cells": 6}, "mean_bond_length_angstrom": {"mean": 2.539, "standard_error": 0.002, "cells": 6}, "formation_energy_ev_per_atom": {"mean": -0.114, "standard_error": 0.004, "cells": 6}, "reuss_lower_bound_on_youngs_modulus_gpa": null, "neighbours": {"Ge": {"Ge": {"number": 0.644, "median_distance_angstrom": 2.518}, "Sb": {"number": 0.422, "median_distance_angstrom": 2.702}, "Se": {"number": 2.6, "median_distance_angstrom": 2.426}}, "Sb": {"Ge": {"number": 0.603, "median_distance_angstrom": 2.702}, "Sb": {"number": 1.0, "median_distance_angstrom": 2.904}, "Se": {"number": 1.492, "median_distance_angstrom": 2.64}}, "Se": {"Ge": {"number": 1.592, "median_distance_angstrom": 2.426}, "Sb": {"number": 0.639, "median_distance_angstrom": 2.64}}}, "spectrum": {"note": "Near and below the gap it includes the defect states that so fast a quench leaves. There one cell's transition can dominate, and so coarse a mesh can exaggerate it.", "photon_energy_ev": [0.4, 0.9, 1.4, 1.9, 2.4, 2.9, 3.4, 3.9], "epsilon_2": [0.0, 1.267, 3.862, 6.771, 9.205, 11.413, 12.245, 12.609]}, "each_cells_hse06_gap_between_levels_at_gamma_ev": [1.009, 1.072, 0.877, 1.088, 0.728, 1.136], "hse06_shift_of_the_spectrum_ev": 0.329, "each_cells_refractive_index": [3.443, 3.447, 3.784, 3.541, 3.628, 3.362], "notes_on_the_results": {"why_null": "Values of youngs_modulus_gpa and reuss_lower_bound_on_youngs_modulus_gpa that aren't known to be sound are left out.", "remarks": ["Cell 2 gave no response to a field. As VASP had left it, its ε∞ was very uneven or far too large, as a level in the gap can make it, and is left out.", "Cell 3 gave no response to a field. As VASP had left it, its gap in r²SCAN is under 0.25 eV, which is too narrow for a finite field.", "Cell 4 gave no response to a field. As VASP had left it, its Born charges missed their sum rule by over 0.1 e an atom, as a stalled run's can, and it is left out.", "HSE06's highest filled and lowest empty levels at Γ may be a defect's.", "HSE06's shift is how much further apart it puts the six levels on each side of the gap, on average, than r²SCAN does.", "Tauc's line is fitted to the cells' mean r²SCAN spectrum of independent electrons, raised by HSE06's shift, where α is 100,000 to 400,000 cm⁻¹.", "The cells that have a spectrum have a mean density of 5.012 g/cm³.", "The index depends on the place and the shape of its cut. With a linear ramp from 0.2 eV below the cut to 0.2 eV above it, in place of the cap, it would be 3.632."]}, "run_times": ["melt and quench on a learned NEP in LAMMPS, and an anneal on PET-MAD-S 1.6, 6 runs (96 to 104 atoms): 1,001 to 1,107 s each on 4 vCPUs (AMD EPYC).", "r²SCAN+rVV10 relaxation in our DFT code, 6 runs (96 to 104 atoms): 104 to 577 s each on 8 vCPUs (AMD EPYC, Intel Xeon).", "r²SCAN optical spectrum and HSE06 levels in our DFT code, 6 runs (96 to 104 atoms): 109 to 180 s each on 16 vCPUs (AMD EPYC, Intel Xeon)."]}